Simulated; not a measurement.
{"formula": "Pd2RhTe6", "space_group": "C2/m", "property": "Bader charges", "method": {"name": "r²SCAN+rVV10, with Bader's analysis of the density", "program": "our DFT code", "known_error": "In our tests on over 100 crystals, our DFT code's and VASP's mean charges of an element differed by 0.01 e in the median, and by about 0.3 e at most, in perchlorates, where our DFT code's match a calculation with all the electrons."}, "notes": ["A Bader charge is not an oxidation state: in a salt it's usually smaller, and in an alloy it also counts how the atoms share the space.", "Our own script averages the atoms' charges, and gives any maximum of the density on a bond between two like atoms of a non-metal or metalloid to those atoms.", "Electrons between the atoms, as in an electride, count as an atom's unless the density has a maximum there.", "The values leave out spin–orbit coupling."], "values": {"mean_charges_e": {"Pd": -0.17, "Rh": -0.18, "Te": 0.08}, "mean_basin_volumes_Å3": {"Pd": 18.0, "Rh": 17.8, "Te": 31.2}}, "structure": {"cell": {"a": 11.583, "b": 4.062, "c": 11.966, "beta": 121.07}, "sites": [["Pd", "4i", 0.3324, 0, 0.6673], ["Rh", "2a", 0, 0, 0], ["Te", "4i", 0.1006, 0, 0.4361], ["Te", "4i", 0.2308, 0, 0.225], ["Te", "4i", 0.4373, 0, 0.1025]], "relaxed_in": "r²SCAN+rVV10", "starting_structure": "a calculated one from the Alexandria database"}, "ground_state": {"method": "r²SCAN+rVV10", "program": "our DFT code", "energy_above_hull_meV_per_atom": 68, "magnetic_order": "none"}, "notes_on_the_results": {"notes": ["The remaining notes are on the crystal's structure and ground state.", "The crystal lies 68 meV per atom above another structure of this formula, one built by analogy with a form of Pd₂AuTe₆, in space group P-31m."]}, "run_times": {"this_property": ["Our DFT code, r²SCAN+rVV10 single point with Bader charges (9 atoms, 432 k-points): 26 s on 16 vCPUs (Intel Xeon)."]}}